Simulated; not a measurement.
{"formula": "K2SrPuF8", "space_group": "I-4m2", "property": "magnetic ground state among collinear orders", "method": {"name": "r²SCAN", "program": "dft", "known_error": "On compounds of Ce, Yb and the actinides in our tests, it told rightly whether a magnet has a net moment or is an antiferromagnet in 29 of 41, and gave moments to 30 of 43 that have no magnetic order."}, "notes": ["The moments are spins alone, and a site's is that within a sphere whose radius is about 0.4 of its atom's shortest bond.", "The values with spin–orbit coupling rest on a further run, with no atom moved and the spins started along c. All the others leave it out. A small change in an actinide's spin doesn't show that the coupling matters little.", "A partly filled 5f shell has several states in r²SCAN, and a calculation can end in one that is up to 0.1 eV per atom above the lowest, with another gap and another ranking of the magnetic orders.", "The moments on plutonium are the spins alone, without the orbital moment, which opposes the spin and is usually as large or larger. The real moments on plutonium, and their order, may be quite different, or they may vanish.", "This is the lowest state found from five collinear starts.", "r²SCAN puts the filled 5f levels of plutonium too high and the empty ones too low, so the real gap may be much wider than r²SCAN's, as it was by 1.5 to 2 eV in our tests of three dioxides.", "With spin–orbit coupling a gap in r²SCAN is usually too narrow, so it needn't be nearer the real one than the gap without."], "caution": "Some of these results are doubtful; see the notes after them.", "values": {"magnetic_order": "ferromagnetic", "kind_of_order_is_decided_in_this_method": false, "net_moment_μB_per_formula_unit": 4.0, "magnetisation_T": 0.24, "site_moments_μB": {"Pu": 3.61}, "with_spin_orbit": {"sizes_of_spin_moments_μB": {"Pu": 3.46}, "net_spin_moment_μB_per_formula_unit": 3.85}, "without_it_on_the_same_k_points": {"sizes_of_spin_moments_μB": {"Pu": 3.61}, "net_spin_moment_μB_per_formula_unit": 4.0}, "list_of_orders": null}, "structure": {"cell": {"a": 5.878, "c": 11.359}, "sites": [["K", "2a", 0, 0, 0], ["K", "2c", 0, 0.5, 0.25], ["Sr", "2b", 0, 0, 0.5], ["Pu", "2d", 0, 0.5, 0.75], ["F", "16j", 0.214, 0.2708, 0.6323]], "relaxed_in": "r²SCAN", "starting_structure": "a calculated one from the Alexandria database"}, "ground_state": {"method": "r²SCAN", "program": "dft", "energy_above_hull_meV_per_atom": 9}, "notes_on_the_results": {"notes": ["The magnetic order is undecided, since the lowest states are too close to rank with confidence. One of them has opposed spins and no net moment, and the values are for another.", "The runs that ranked the magnetic orders may have filled the f orbitals differently, so the energies of the first, rougher runs aren't listed.", "A run with spin–orbit coupling can settle in several states, so it was started both afresh and from the saved density of a run without the coupling. The start from the density gives the values with the coupling, since it ended 205 meV per Pu atom below the fresh start, which had a gap of 0.61 eV. These starts can't rule out a still lower state. Each run that read the density was on the DFT code, and its time includes a repeat of the run that saved it."]}}